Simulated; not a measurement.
{"formula": "Be2B", "space_group": "Fm-3m", "property": "relaxed structure and ground state", "method": {"name": "r²SCANh", "program": "dft", "in_general": "The crystal is relaxed with density functional theory in a plane-wave PAW code, using r²SCANh, a hybrid of r²SCAN with a tenth of exact exchange, with spin. DFT starts from a learned potential's guess (PET-MAD or PET-OMat) where that lies near the starting structure, and from the starting structure too where the guess goes far. A few collinear magnetic orders are tried wherever a moment survives, and the relaxation keeps the starting symmetry unless such an order lowers it. All this is at 0 K, for perfectly ordered crystals, without zero-point energy, spin–orbit coupling, a Hubbard U or long-range dispersion forces. Here r²SCAN relaxes each crystal first and searches its magnetic orders. r²SCANh then relaxes it again on a coarser k-mesh, and its energy is corrected to the usual mesh by the change that r²SCAN shows between the two. That leaves an error of about 2 meV per atom in an insulator, and up to 20 in a metal. Where both functionals give a crystal no moments and a gap of over 0.15 eV, and r²SCAN shows that the coarser mesh displaces its structure, that is corrected in the same way."}, "notes": ["r²SCANh began from r²SCAN's result, and ran on a coarser k-mesh. Its energy is corrected to the usual mesh by the change that r²SCAN shows between the two, which in a metal leaves it uncertain by 5 to 20 meV per atom."], "values": {"volume_Å3_per_atom": 7.94, "density_g_per_cm3": 2.01, "formation_energy_eV_per_atom": 0.079, "band_gap_eV": 0.0, "magnetic_order": "none"}, "structure": {"cell": {"a": 4.566}, "sites": [["Be", "8c", 0.25, 0.25, 0.25], ["B", "4a", 0, 0, 0]], "relaxed_in": "r²SCANh", "starting_structure": "a measured one from the Crystallography Open Database", "before_relaxation": {"space_group": "Fm-3m", "cell": {"a": 4.67}, "sites": [["Be", "8c", 0.25, 0.25, 0.25], ["B", "4a", 0, 0, 0]]}}, "measured": ["Measured at an unlisted temperature: a = 4.670 Å (Wyckoff, Crystal Structures, volume 1, 1963; COD 9009052). The relaxed volume is 6.5% smaller."], "notes_on_the_results": {"notes": ["Relaxed Be₂B: space group Fm-3m, 3 atoms in the primitive cell, 7.94 Å³ per atom, 2.01 g/cm³", "Neighbours: Be has 4 B at 1.98 Å and 6 Be at 2.28 Å [BeB₄ tetrahedron]. B has 8 Be at 1.98 Å [BBe₈ cube].", "Formation energy: 0.079 eV per atom, from hcp Be (space group P6_3/mmc) and α-rhombohedral B (space group R-3m).", "Magnetism: no moments.", "r²SCAN had relaxed the crystal to 7.96 Å³ per atom.", "Band gap (r²SCANh): none, so it is a metal."]}, "run_times": {"this_calculation": ["r²SCAN single point, 5 runs (3 atoms): from 1 s (11×11×11 k-mesh, light settings) to 2 s (10×10×10 k-mesh) on 4 vCPUs, summing to 9 s.", "r²SCAN relaxation, 2 runs (3 atoms, 4 steps): 3 s (12×12×12 k-mesh) and 4 s (21×21×21 k-mesh) on 4 vCPUs.", "r²SCANh relaxation (3 atoms, 10×10×10 k-mesh, 4 steps): 17 s on 16 vCPUs (AMD EPYC).", "Together these used 5.6 vCPU-minutes."]}}